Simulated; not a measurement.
{"formula": "C15H17N3O3", "space_group": "P-1", "property": "Bader charges", "method": {"name": "r²SCAN+rVV10, with Bader's analysis of the density", "program": "our DFT code", "known_error": "In our tests on over 100 crystals, our DFT code's and VASP's mean charges of an element differed by 0.01 e in the median, and by about 0.3 e at most, in perchlorates, where our DFT code's match a calculation with all the electrons."}, "notes": ["Sites are numbered by element in the order of the structure's list, and are given only where an element's atoms differ by 0.05 e or more.", "A Bader charge is not an oxidation state: in a salt it's usually smaller, and in an alloy it also counts how the atoms share the space.", "Our own script averages the atoms' charges, and gives any maximum of the density on a bond between two like atoms of a non-metal or metalloid to those atoms.", "The remaining notes are on the crystal's structure and ground state.", "In a crystal of molecules, the gap in r²SCAN+rVV10 was typically 35 to 45% narrower than by G₀W₀ in our tests."], "values": {"mean_charges_e": {"C": 0.42, "H": 0.08, "O": -1.18, "N": -1.33}, "charges_of_unlike_sites_e": {"C1": 1.5, "C2": 0.0, "C3": -0.04, "C4": 0.0, "C5": 0.01, "C6": -0.01, "C7": 0.44, "C8": 1.67, "C9": -0.06, "C10": -0.03, "C11": 1.17, "C12": -0.05, "C13": 1.16, "C14": 0.04, "C15": 0.44, "H1": 0.01, "H2": 0.08, "H3": 0.06, "H4": 0.53, "H5": 0.06, "H6": 0.02, "H7": 0.03, "H8": 0.03, "H9": 0.05, "H10": 0.02, "H11": 0.06, "H12": 0.02, "H13": 0.06, "H14": 0.13, "H15": 0.07, "H16": 0.03, "H17": 0.04, "O1": -1.22, "O2": -1.16, "O3": -1.16}, "mean_basin_volumes_Å3": {"C": 9.1, "H": 6.5, "O": 16.0, "N": 13.9}}, "structure": {"cell": {"a": 7.012, "b": 8.226, "c": 13.179, "alpha": 75.44, "beta": 83.93, "gamma": 67.67}, "sites": [["C", "2i", 0.0037, 0.3985, 0.372], ["C", "2i", 0.0067, 0.3374, 0.2725], ["C", "2i", 0.0462, 0.568, 0.1147], ["C", "2i", 0.0325, 0.2824, 0.9681], ["C", "2i", 0.0822, 0.5036, 0.8169], ["C", "2i", 0.1089, 0.7915, 0.9585], ["C", "2i", 0.1976, 0.7952, 0.2893], ["C", "2i", 0.2013, 0.0931, 0.4838], ["C", "2i", 0.2455, 0.205, 0.9815], ["C", "2i", 0.2947, 0.4237, 0.8313], ["C", "2i", 0.3045, 0.8187, 0.4481], ["C", "2i", 0.3756, 0.2756, 0.9137], ["C", "2i", 0.3807, 0.8532, 0.608], ["C", "2i", 0.3992, 0.7356, 0.5449], ["C", "2i", 0.4343, 0.9095, 0.7679], ["H", "2i", 0.036, 0.8658, 0.8829], ["H", "2i", 0.0341, 0.8571, 0.307], ["H", "2i", 0.0794, 0.7528, 0.7121], ["H", "2i", 0.0984, 0.3376, 0.5208], ["H", "2i", 0.1648, 0.2544, 0.2563], ["H", "2i", 0.1504, 0.8851, 0.9895], ["H", "2i", 0.2124, 0.5038, 0.1248], ["H", "2i", 0.2515, 0.6834, 0.9447], ["H", "2i", 0.2222, 0.6852, 0.2518], ["H", "2i", 0.2536, 0.8958, 0.2392], ["H", "2i", 0.2712, 0.9833, 0.7802], ["H", "2i", 0.3096, 0.0907, 0.0467], ["H", "2i", 0.3954, 0.4797, 0.7784], ["H", "2i", 0.4792, 0.5912, 0.5692], ["H", "2i", 0.5062, 1.0064, 0.7308], ["H", "2i", 0.4593, 0.7839, 0.074], ["H", "2i", 0.4927, 0.1726, 0.1579], ["O", "2i", 0.084, 0.4419, 0.6251], ["O", "2i", 0.3131, 0.7125, 0.3845], ["O", "2i", 0.4633, 0.7831, 0.7042], ["N", "2i", 0.1012, 0.2784, 0.4599], ["N", "2i", 0.2048, 0.9966, 0.416], ["N", "2i", 0.284, 0.0305, 0.5792]], "relaxed_in": "r²SCAN+rVV10", "starting_structure": "a measured one from the Crystallography Open Database"}, "ground_state": {"method": "r²SCAN+rVV10", "program": "our DFT code", "energy_above_hull_meV_per_atom": 186, "magnetic_order": "none"}, "notes_on_the_results": {"notes": ["The remaining notes are on the crystal's structure and ground state.", "Its volume ends 7% smaller than in the measured structure from which it began. The calculation leaves out thermal and zero-point expansion."]}, "run_times": {"this_property": ["Our DFT code, r²SCAN+rVV10 single point with Bader charges (76 atoms, 72 k-points): 1.8 min on 16 vCPUs (Intel Xeon)."]}}